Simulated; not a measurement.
{"formula": "Sc3TiPt12", "space_group": "P4/mmm", "property": "orbital make-up of the electronic states", "method": {"name": "r²SCAN, with Löwdin's projections of the states", "program": "our DFT code", "known_error": "In our tests on 61 crystals, our DFT code and VASP agreed within 0.05 eV on a centre and 1 point on a share nine times in ten, but another choice of orbitals often changes a share by 10 to 60% of itself, and typically moves a centre by 0.1 eV, or by 0.3 for an early metal's d and 0.7 for a metal's p."}, "notes": ["Our DFT code projects the states on free atoms' orbitals, made orthogonal by Löwdin's method, and our own script averages over energy, so counts and shares are approximate.", "A shell's centre is the mean energy of the middle 80% of its filled states, over all its element's atoms, and its marks are the means around their 10% and 90% points. Its count includes its share of the bonds, so a formally empty shell has one too.", "Energies are from the Fermi level, and states are counted down to −12 eV, or −17 for Sc 3d and Ti 3d. A shell may have gaps between its marks, so its centre is a mean and needn't be a level. Weight in a distant band can pull a mark far out, and the centre too.", "Densities of states are of both spins, and are converged to about 5%, except beside narrow peaks and in dips. Those at the Fermi level are averaged over about 0.1 eV, so beside a steep edge they take in its tail.", "The rest of the states lies in shells that aren't named, such as most elements' outer s, or in no orbital, as between the atoms. Most metals' empty p shells aren't projected on, so their neighbours' counts and shares take in part of that weight.", "The d shell of Sc is wide enough to take in part of the neighbours' states, so its weight in the filled states and at the Fermi level can be too high.", "These states are calculated without spin–orbit coupling, which would split Pt 5d."], "values": {"filled_shells": {"Sc 3d": {"electrons_per_atom": 1.9, "centre_eV": -3.15, "lower_mark_eV": -5.9, "upper_mark_eV": -0.7}, "Ti 3d": {"electrons_per_atom": 2.7, "centre_eV": -3.02, "lower_mark_eV": -6.0, "upper_mark_eV": -0.6}, "Pt 5d": {"electrons_per_atom": 8.9, "centre_eV": -3.5, "lower_mark_eV": -5.7, "upper_mark_eV": -1.2}}, "states_at_the_fermi_level_per_eV_per_atom": 0.59, "mean_states_per_eV_per_atom_in_ranges_from_the_fermi_level": {"−1.5 to 0 eV": 0.76, "−0.3 to 0 eV": 0.74, "0 to 0.3 eV": 0.41, "0 to 1.5 eV": 0.45}, "shares_at_the_fermi_level_percent": {"Pt 5d": 85, "Sc 3d": 4, "Ti 3d": 2, "the rest": 9}, "states_at_the_fermi_level_per_eV_per_atom_of_its_element": {"Sc 3d": 0.13, "Ti 3d": 0.19, "Pt 5d": 0.67}}, "structure": {"cell": {"a": 3.963, "c": 15.852}, "sites": [["Sc", "1a", 0, 0, 0], ["Sc", "2g", 0, 0, 0.2502], ["Ti", "1b", 0, 0, 0.5], ["Pt", "1c", 0.5, 0.5, 0], ["Pt", "1d", 0.5, 0.5, 0.5], ["Pt", "2h", 0.5, 0.5, 0.2529], ["Pt", "4i", 0, 0.5, 0.1261], ["Pt", "4i", 0, 0.5, 0.3798]], "relaxed_in": "r²SCAN", "starting_structure": "a calculated one from the Alexandria database"}, "ground_state": {"method": "r²SCAN", "program": "our DFT code", "energy_above_hull_meV_per_atom": 0, "magnetic_order": "none"}, "notes_on_the_results": {"notes": ["Within 1.5 eV of the Fermi level the density of states, per eV and atom and averaged over about 0.1 eV, is highest (1.29) at +1.40 eV. Within 1.5 eV of the Fermi level it is lowest (0.058) at +0.65 eV."]}, "run_times": {"this_property": ["Our DFT code, r²SCAN single point with density of states (16 atoms, 243 k-points, 1,445-point k-mesh for the density of states): 30 s on 16 vCPUs (AMD EPYC)."]}}